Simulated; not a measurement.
{"formula": "TiGeO4", "space_group": "P2_1/c", "property": "Seebeck coefficient against doping and temperature", "of": {"carriers": "electrons"}, "method": {"name": "Boltzmann equation at a constant relaxation time, on HSE06's bands with spin–orbit coupling, as our own script fitted them to its levels and r²SCAN's", "program": "The DFT code and BoltzTraP2 26.3.1", "known_error": "In our only tests with gaps over 1 eV in r²SCAN, on three oxides and TiCoSb, whose gaps reach 2.2 eV, it fell short of all 14 measured coefficients, typically by a third."}, "notes": ["BoltzTraP2 interpolated the bands from 183 k-points that symmetry leaves distinct, and misses further points near the edges by about 1 meV.", "Each mass is that of one parabolic band with as many electrons and the same conductivity or Seebeck coefficient.", "The values without an axis are for grains of all orientations side by side. In so low a symmetry the axes are the conductivity's principal ones, which are found anew at each doping and temperature.", "While one sign of carrier conducts, the coefficient depends on how the relaxation time changes with energy, and not on its length. The second set of values has scattering in proportion to the density of states, which in doped crystals missed measurements by more, nearly always falling short, and sometimes had the wrong sign.", "Doping only moves the Fermi level in the static crystal's bands, which is crude at 10²¹ per cm³. Phonon drag and polarons are left out, and whether the crystal can be so doped or so heated isn't calculated.", "The remaining notes are on the crystal's structure and ground state.", "The gap in r²SCAN is typically 20 to 30% too narrow, by our tests."], "values": {"net_doping_per_cm3": [1e+18, 1e+19, 1e+20, 1e+21], "seebeck_coefficient_microvolt_per_K": {"300 K": [-531, -335, -156, -58], "600 K": [-641, -444, -255, -122], "900 K": [-723, -525, -332, -174]}, "seebeck_coefficient_with_scattering_by_density_of_states_microvolt_per_K": {"300 K": [-470, -275, -105, -8], "600 K": [-564, -367, -178, -35], "900 K": [-625, -427, -233, -71]}, "seebeck_coefficient_by_axis_microvolt_per_K": {"best conducting": {"300 K": [-535, -339, -161, -56], "600 K": [-645, -447, -257, -116], "900 K": [-721, -523, -330, -168]}, "second": {"300 K": [-525, -329, -150, -66], "600 K": [-640, -443, -255, -135], "900 K": [-731, -533, -341, -183]}, "third": {"300 K": [-525, -328, -149, -55], "600 K": [-632, -435, -246, -125], "900 K": [-721, -523, -331, -181]}}, "conductivity_over_relaxation_time_1e18_per_ohm_m_s": {"300 K": [0.022, 0.22, 2.1, 17], "600 K": [0.02, 0.2, 1.9, 16], "900 K": [0.018, 0.18, 1.7, 15]}, "conductivity_over_relaxation_time_by_axis_1e18_per_ohm_m_s": {"best conducting": {"300 K": [0.037, 0.37, 3.7, 32], "600 K": [0.035, 0.35, 3.4, 30], "900 K": [0.031, 0.31, 3.1, 27]}, "second": {"300 K": [0.015, 0.15, 1.4, 10], "600 K": [0.013, 0.13, 1.2, 11], "900 K": [0.011, 0.11, 1.1, 10]}, "third": {"300 K": [0.014, 0.14, 1.3, 9.0], "600 K": [0.012, 0.12, 1.1, 9.0], "900 K": [0.01, 0.1, 1.0, 8.8]}}, "fermi_level_above_the_conduction_band_bottom_eV": {"300 K": [-0.09, -0.03, 0.04, 0.22], "600 K": [-0.25, -0.13, 0.0, 0.19], "900 K": [-0.44, -0.26, -0.07, 0.15]}, "conductivity_mass_in_electron_masses": {"300 K": [1.3, 1.3, 1.3, 1.6], "600 K": [1.4, 1.4, 1.5, 1.7], "900 K": [1.6, 1.6, 1.6, 1.8]}, "seebeck_mass_in_electron_masses": {"300 K": [1.3, 1.3, 1.4, 2.0], "600 K": [1.6, 1.6, 1.6, 2.3], "900 K": [2.0, 2.0, 2.0, 2.5]}, "highest_power_factor_over_relaxation_time_1e10_W_per_m_K2_s": {"300 K": 5.8, "600 K": 24, "900 K": 47}, "doping_at_that_power_factor_per_cm3": {"300 K": 1e+21, "600 K": 1e+21, "900 K": 1e+21}, "seebeck_coefficient_at_that_power_factor_microvolt_per_K": {"300 K": -58, "600 K": -122, "900 K": -174}, "with_a_coefficient_of_at_least_100_microvolt_per_K": {"highest_power_factor_over_relaxation_time_1e10_W_per_m_K2_s": {"300 K": 5.3}, "doping_at_that_power_factor_per_cm3": {"300 K": 2e+20}, "seebeck_coefficient_at_that_power_factor_microvolt_per_K": {"300 K": -119}}, "gap_of_these_bands_eV": 3.22}, "structure": {"cell": {"a": 5.373, "b": 4.492, "c": 5.347, "beta": 113.47}, "sites": [["Ti", "2a", 0, 0, 0], ["Ge", "2d", 0.5, 0, 0.5], ["O", "4e", 0.1603, 0.1864, 0.3554], ["O", "4e", 0.3534, 0.7023, 0.6571]], "relaxed_in": "r²SCAN", "starting_structure": "a calculated one from the Alexandria database"}, "ground_state": {"method": "r²SCAN", "program": "dft", "energy_above_hull_meV_per_atom": 46, "magnetic_order": "none"}, "notes_on_the_results": {"notes": ["The bands are r²SCAN's, corrected by a fit to HSE06's own levels at 49 k-points. Near the edges the fit misses a point that is left out of it by about 3 meV, on average.", "The bands have a gap of 3.22 eV, against a gap of 1.95 eV in r²SCAN with spin–orbit coupling.", "Within 0.3 eV of their bottom, the conduction bands have minima at Γ (one valley) and at Γ (one valley, 0.23 eV higher).", "The highest power factor is sought among the dopings of 10¹⁷ to 10²¹ per cm³ that give the coefficient the carriers' own sign, and leave the Fermi level within 0.5 eV of the gap. At 300, 600 and 900 K it is still rising at one of those limits. At 300 K its coefficient is under 100 μV/K in size, so the carriers' own conduction of heat would leave a poor thermoelectric."]}, "run_times": {"this_property": ["r²SCAN+SOC single point with band energies, 3 runs (12 atoms, 72 k-points): from 9 s (bands at 15 k-points) to 18 s (bands at 108 k-points) on 16 vCPUs (AMD EPYC), summing to 41 s.", "Gaussian-process model of a hybrid's correction to the bands, 3 runs: 1 s each on 4 vCPUs (Intel Xeon), summing to 3 s.", "HSE06+SOC single point with band energies, 2 runs (12 atoms, 36 k-points, light settings): 39 s (bands at 15 k-points) and 59 s (bands at 19 k-points) on 16 vCPUs (AMD EPYC).", "BoltzTraP2, band interpolation and Boltzmann transport (12 atoms, 8 bands, 183 irreducible k-points): 4 s on 4 vCPUs (Intel Xeon).", "BoltzTraP2, band interpolation and search for valleys (12 atoms, 8 bands, 183 irreducible k-points): 2 s on 4 vCPUs (Intel Xeon).", "Together these used 38 vCPU-minutes."]}}